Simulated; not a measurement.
{"formula": "Cd2BeO3", "space_group": "Cmc2_1", "property": "point defect", "of": {"defect": "Cl on O's site", "site": ["O", "8b", 0.1367, 0.1936, 0.5453]}, "method": {"name": "HSE06 supercell at one k-point, with the atoms held where r²SCAN left them after a search in PBEsol, and corrected for its size", "program": "VASP 6.6.1, with our DFT code for the band gap and the permittivities, and pydefect 0.10.1 for the correction"}, "notes": ["Only the nearest neighbours are listed, so longer bonds may be left out.", "A shallow level's depth isn't the hybrid's own, since the model takes its mass and permittivity from the study in r²SCAN.", "The remaining notes are on the crystal's structure and ground state.", "The gap of an oxide of Zn, Cd, In or tetravalent Sn in r²SCAN is often half the real one."], "caution": "Some of these results are doubtful; see the notes after them.", "values": {"host_band_gap_eV": 2.15, "stable_charges": [1, 0], "further_charges_may_be_stable": true, "transition_levels": [{"charges": "+1/0", "above_valence_band_eV": 2.12, "below_conduction_band_eV": 0.03, "kind": "shallow donor"}]}, "structure": {"cell": {"a": 10.066, "b": 5.78, "c": 4.972}, "sites": [["Cd", "8b", 0.1554, 0.186, 0], ["Be", "4a", 0, 0.3484, 0.4795], ["O", "4a", 0, 0.4127, 0.1562], ["O", "8b", 0.1367, 0.1936, 0.5453]], "relaxed_in": "r²SCAN", "starting_structure": "a calculated one from the Alexandria database"}, "ground_state": {"method": "r²SCAN", "program": "our DFT code", "energy_above_hull_meV_per_atom": 82, "magnetic_order": "none"}, "notes_on_the_results": {"notes": ["Charges from +1 to −1 were calculated, in a supercell of 72 atoms whose images lie 9.9 Å apart. There, at one mean-value k-point, away from Γ, VASP relaxed ten defect structures with PBEsol, and then, with r²SCAN, the best at each charge that the defect held. A relaxation stops, often at its first step in the second functional, once it is predicted to gain under 4 meV more in the first or 8 meV in the second, and that gain is counted. One that runs out of steps may have up to 50 meV left. The size correction (after Kumagai and Oba) uses a static permittivity of 9.6 to 14.1 by axis. Of two sites it is on the one that is lowest at a charge of +1, by 0.67 eV in PBEsol. Its other charges were started only there, and on another site its levels may differ.", "VASP then ran HSE06 on two of the defect's structures and on the perfect cell, with the atoms held. Those are the states that were stable in r²SCAN or might become so, and the hybrid hasn't tested any other charge. The valence-band top is the perfect cell's highest level, moved by r²SCAN's step from its k-point to the true top, and the gap of 2.1 eV is HSE06's by our DFT code.", "As the Fermi level rises through the gap, the defect's charge goes from +1 to 0. (+1/0) is shallow: no deeper state of its electron was found, and a hydrogen-like model with a calculated band mass of 0.26 free-electron masses binds it by roughly 0.03 eV. No negative state was found to be stable in the gap.", "Counting from the valence-band top, the study from r²SCAN's energies, in the same gap, has (+1/0) shallow, about 0.03 eV from the conduction-band bottom by a hydrogen-like model.", "At a charge of +1, it has 1 Be at 2.25 Å and 4 Cd at 2.53 to 2.85 Å, where O had 1 Be at 1.67 Å and 4 Cd at 2.21 to 2.72 Å.", "In HSE06 some of the charge is in a band at a charge of 0, so that state is left out.", "At a charge of −1 the extra electrons spread widely from each of the search's usual starting structures that settled in PBEsol, whose conduction band lies too low. So three distorted starting structures were relaxed again at a k-point where that band lies 1.07 eV higher. None gave a settled structure with those electrons localised in the gap. A DX centre isn't ruled out.", "These further numbers aren't settled. A state at a charge of 0 isn't counted, since some of the charge is in a band. If it is counted, then by HSE06's own states, at +1 and 0, (+1/0) lies 0.47 eV inside the conduction band. The energy of so spread an electron depends on the cell. At its one k-point, the perfect crystal's lowest empty level lies 0.78 eV above the conduction-band bottom, and the electron gains up to 0.15 eV by exchange with itself."], "on_the_method": {"known_error": "Twenty donors' levels were 0.13 eV from measured ones on average, but the eight deeper than 0.1 eV were 0.3 off and the worst 1.2."}}, "run_times": {"this_property": ["Our DFT code, r²SCAN single point (12 atoms, 72 k-points): 12 s on 4 vCPUs (Intel Xeon Platinum 8259CL).", "Our DFT code, HSE06 single point with band energies (12 atoms, 150 k-points, bands at 3 k-points): 47 s on 16 vCPUs (AMD EPYC).", "Our DFT code, r²SCAN single point with band energies (12 atoms, 150 k-points, bands at 4 k-points): 7 s on 4 vCPUs (AMD EPYC 9R45).", "Our DFT code, r²SCAN DFPT Γ-point phonons, permittivity and Born charges with their ground state (12 atoms, 160 k-points, further k-points of its own for the field's response): 1.7 min on 16 vCPUs (AMD EPYC).", "pydefect, finite-size charge corrections, 10 runs: 2 to 5 s each on 4 vCPUs, summing to 32 s.", "Its runs, timed or not, include those on the perfect crystal, and the semilocal search for the defect's structures."]}}